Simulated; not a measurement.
{"formula": "Ti2Mn2CoRhSi2", "space_group": "P-4m2", "property": "relaxed structure and formation energy", "method": {"name": "r²SCAN", "program": "dft", "known_error": "On alloys and other crystals with few anions or none in our tests, it missed measured formation enthalpies by 0.05 eV per atom and volumes by 1.5% on average. Its competing phases and elements may have used any of our builds. Put on one zero, their energies agreed within 0.13 meV per atom in nine of ten, but about one magnetic run in fifty ended in another state."}, "notes": ["A learned potential took the relaxation's first steps, and DFT finished it. No distortion of lower symmetry was looked for, except any that an order of spins or orbitals brings, so the crystal may be unstable against one.", "The hull is built from a list of measured and predicted phases of these elements, in the same method. Most of those were relaxed by a learned potential and then loosely by DFT, which in a few left the potential's cell as it was.", "In our tests the cohesive energies of 22 transition metals missed by 0.4 eV per atom on average, and a compound carries its elements' errors in proportion.", "A label such as Mn1 counts that element's sites, in the structure's order.", "Our list of phases has no other structure of this formula, so none was compared.", "r²SCAN puts the magnetic metals Cr, Fe and Co too low in energy beside many of their compounds, so one that has been made can seem unstable, most of all where that element is among its competing phases. In our tests, the formation energies of CoSb, Co₂P, Zr₂Co, HfCo₂, FeGe, FeSi and Cr₃Si lay about 0.1 to 0.2 eV per atom above measured ones, but those of Pt's alloys with Cr or Fe (CrPt₃, FePt, FePt₃ and Fe₃Pt) lay about as far below.", "In an intermetallic compound, boride, carbide or silicide of a transition metal, the gap in r²SCAN can be too wide as well as too narrow."], "caution": "Some of these results are doubtful; see the notes after them.", "structure": {"cell": {"a": 4.078, "c": 5.778}, "sites": [["Ti", "2g", 0, 0.5, 0.2431], ["Mn", "1a", 0, 0, 0], ["Mn", "1c", 0.5, 0.5, 0.5], ["Co", "1b", 0.5, 0.5, 0], ["Rh", "1d", 0, 0, 0.5], ["Si", "2g", 0, 0.5, 0.7559]], "relaxed_in": "r²SCAN", "before_relaxation": {"source": "a calculated one from the Open Quantum Materials Database", "space_group": "P-4m2", "cell": {"a": 4.105, "c": 5.816}, "sites": [["Ti", "2g", 0, 0.5, 0.2431], ["Mn", "1a", 0, 0, 0], ["Mn", "1c", 0.5, 0.5, 0.5], ["Co", "1b", 0.5, 0.5, 0], ["Rh", "1d", 0, 0, 0.5], ["Si", "2g", 0, 0.5, 0.7557]]}}, "values": {"formation_energy_eV_per_atom": -0.622, "energy_above_hull_meV_per_atom": 83, "cohesive_energy_eV_per_atom": 5.04, "band_gap_eV": 0.3, "gap_is_direct": false, "least_direct_gap_eV": 0.37, "density_g_per_cm3": 7.32, "volume_Å3_per_atom": 12.01, "magnetic_order": "none", "dimensions_of_bonding": 3, "is_polar": false, "nearest_neighbours_Å": {"Mn–Si": 2.48, "Ti–Co": 2.48, "Ti–Mn": 2.48, "Rh–Si": 2.52}, "neighbours": {"Ti": "4 Mn (2 at 2.48 and 2 at 2.52 Å), 2 Co at 2.48 Å, 2 Rh at 2.52 Å and 6 Si (1 at 2.82, 4 at 2.88 and 1 at 2.96 Å)", "Mn1": "4 Ti at 2.48 Å, 4 Si at 2.48 Å, 4 Co at 2.88 Å and 2 Rh at 2.89 Å", "Mn2": "4 Si at 2.52 Å, 4 Ti at 2.52 Å, 4 Rh at 2.88 Å and 2 Co at 2.89 Å", "Co": "4 Ti at 2.48 Å, 4 Si at 2.48 Å and 6 Mn (4 at 2.88 and 2 at 2.89 Å)", "Rh": "4 Si at 2.52 Å, 4 Ti at 2.52 Å and 6 Mn (4 at 2.88 and 2 at 2.89 Å)", "Si": "4 Mn (2 at 2.48 and 2 at 2.52 Å), 2 Co at 2.48 Å, 2 Rh at 2.52 Å and 6 Ti (1 at 2.82, 4 at 2.88 and 1 at 2.96 Å)"}, "lowest_mixture_of_other_formulas": [{"formula": "TiRhSi", "space_group": "Pnma", "share_of_atoms": 0.375, "formation_energy_eV_per_atom": -1.026, "structure_is_from": "the Materials Project"}, {"formula": "TiMnSi", "space_group": "P-62m", "share_of_atoms": 0.3, "formation_energy_eV_per_atom": -0.667, "structure_is_by_analogy": true}, {"formula": "Mn2Co", "space_group": "I4/mmm", "share_of_atoms": 0.225, "formation_energy_eV_per_atom": -0.227, "structure_is_from": "our own calculations"}, {"formula": "Co2TiSi", "space_group": "Fm-3m", "share_of_atoms": 0.1, "formation_energy_eV_per_atom": -0.685, "structure_is_from": "the Materials Project"}], "energy_above_that_mixture_meV_per_atom": 83}, "notes_on_the_results": {"notes": ["With a gap as narrow as this crystal's, r²SCAN can put the wrong valley lowest, as it does in Ge.", "The formation energy is relative to ω-Ti (lower in r²SCAN than its usual form), antiferromagnetic δ-Mn (lower in r²SCAN than its usual form), ferromagnetic fcc Co (lower in r²SCAN than its usual form), fcc Rh and diamond Si.", "No lower state came from starting with parallel or opposed spins.", "The band gap is indirect, from Γ to M. The least direct gap lies at Γ."]}, "run_times": {"relaxation_and_ground_state": ["The learned potential PET-OMat, first guess at the structure, which DFT may not use (8 atoms): 9 s on 4 vCPUs (AMD EPYC).", "r²SCAN single point, 6 runs (8 atoms): from 7 s (245 k-points, light settings) to 23 s (392 k-points, spin-polarised, light settings) on 4 vCPUs (AMD EPYC), summing to 82 s.", "r²SCAN single point, 3 runs (16 atoms, spin-polarised, light settings): from 16 s (200 k-points) to 31 s (196 k-points) on 16 vCPUs (AMD EPYC), summing to 67 s.", "r²SCAN relaxation (8 atoms, 245 k-points, 5 steps): 13 s on 4 vCPUs (AMD EPYC).", "r²SCAN single point, 2 runs (8 atoms, spin-polarised, light settings): 46 s (392 k-points) and 54 s (400 k-points) on 4 vCPUs (AMD EPYC).", "r²SCAN single point with band energies, 3 runs (8 atoms, 256 k-points): from 11 s (bands at 5 k-points) to 14 s (bands at 145 k-points) on 4 vCPUs (AMD EPYC), summing to 37 s.", "Together these used 34 vCPU-minutes."]}}